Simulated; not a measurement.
{"formula": "NbMnGe", "space_group": "P-62m", "property": "vacancy", "of": {"defect": "Ge vacancy", "site": ["Ge", "1a", 0, 0, 0], "charge": 0}, "method": {"name": "r²SCAN supercell, relaxed in a fixed cell", "program": "dft", "known_error": "In 25 pure metals the vacancy's energy was 0.3 eV from the measured one on average and up to 1.1 eV off; no alloy or metallic compound was checked, and of magnetic compounds only two oxides, whose O vacancies were 0.3 and 0.9 eV too high."}, "notes": ["It is in an antiferromagnetic supercell of 72 atoms that repeats every 9.8 Å.", "In the compound the chemical potential of Ge is at most its element's, and wherever it is lower, the vacancy costs less by as much.", "An element's sites are numbered in the order in which the structure lists them.", "The remaining notes are on the crystal's structure and ground state.", "A non-collinear magnetic order, of which none was calculated, may be lower.", "r²SCAN can give a metal moments that are too large, or that the real one lacks, and can choose the wrong order.", "r²SCAN's large moments on Mn made several metals' volumes over 5% too large in our tests."], "caution": "The crystal's structure or ground state is in some doubt; see the notes after the results.", "structure": {"cell": {"a": 6.649, "c": 3.618}, "sites": [["Nb", "3f", 0.4113, 0, 0], ["Mn", "3g", 0.7486, 0, 0.5], ["Ge", "1a", 0, 0, 0], ["Ge", "2d", "1/3", "2/3", 0.5]], "relaxed_in": "r²SCAN", "starting_structure": "a measured one from the Crystallography Open Database"}, "values": {"formation_energy_with_its_atom_put_in_its_element_eV": 2.37, "the_same_with_no_atom_moved_eV": 3.45, "element_as": "Ge (space group Fd-3m)", "change_of_net_moment_muB": 1.5}, "ground_state": {"method": "r²SCAN", "program": "dft", "energy_above_hull_meV_per_atom": 0, "magnetic_order": "antiferromagnetic"}, "notes_on_the_results": {"notes": ["Of the sites that DFT relaxed, the cheapest is Ge1.", "Relaxing moves the nearest atoms: 6 Mn by 0.30 Å inwards on average; 3 Nb by 0.07 Å outwards on average. The distances that shorten by 0.4 Å or more, to under 3.6 Å, are 3 Mn–Mn from 3.62 to 2.96 Å.", "A learned potential (PET-OMat) gave DFT its first guesses, and found no other low minimum by pushing the atoms around this vacancy. From the undistorted crystal, DFT reached the same energy. Also relaxed: Ge2, 1.22 eV higher (its largest move is Mn's 0.21 Å). That comparison is only on the relaxation's coarser k-points.", "The remaining notes are on the crystal's structure and ground state.", "In its magnetic order, a distortion shifts atoms by up to 0.02 Å, which is averaged out in the structure that is given."]}, "run_times": {"this_property": ["The learned potential PET-OMat, relaxations of a supercell with a vacancy (71 atoms, 2 defect positions): 59 s on 16 vCPUs (AMD EPYC).", "r²SCAN relaxation in a fixed cell, 4 runs (16 k-points, spin-polarised): from 2.1 min to 2.5 min (both of those: 71 atoms, 5 steps) on 16 vCPUs (AMD EPYC), summing to 9.2 min.", "r²SCAN single point (18 atoms, 576 k-points, spin-polarised): 4 s on one H100 GPU.", "r²SCAN single point (18 atoms, 64 k-points, spin-polarised): 33 s on 4 vCPUs (Intel Xeon 6975P-C).", "r²SCAN single point, 3 runs (71 atoms, spin-polarised): from 83 s (16 k-points) to 8.4 min (144 k-points) on 16 vCPUs (AMD EPYC), summing to 11 min.", "Together these used 5.8 vCPU-hours and 4 s of an H100.", "Its runs, timed or not, include those on the perfect crystal, but not any shared ones behind its element's energy."]}}